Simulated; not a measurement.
{"formula": "Zr6CuBi2", "space_group": "P-62m", "property": "orbital make-up of the electronic states", "method": {"name": "r²SCAN, with Löwdin's projections of the states", "program": "our DFT code", "known_error": "In our tests on 61 crystals, our DFT code and VASP agreed within 0.05 eV on a centre and 1 point on a share nine times in ten, but another choice of orbitals often changes a share by 10 to 60% of itself, and typically moves a centre by 0.1 eV, or by 0.3 for an early metal's d and 0.7 for a metal's p."}, "notes": ["Our DFT code projects the states on free atoms' orbitals, made orthogonal by Löwdin's method, and our own script averages over energy, so counts and shares are approximate.", "A shell's centre is the mean energy of the middle 80% of its filled states, over all its element's atoms, and its marks are the means around their 10% and 90% points. Its count includes its share of the bonds, so a formally empty shell has one too.", "Energies are from the Fermi level, and states are counted down to −12 eV, or −17 for Zr 4d, Bi 6s and Bi 6p. A shell may have gaps between its marks, so its centre is a mean and needn't be a level. Weight in a distant band can pull a mark far out, and the centre too.", "Densities of states are of both spins, and are converged to about 5%, except beside narrow peaks and in dips. Those at the Fermi level are averaged over about 0.1 eV, so beside a steep edge they take in its tail.", "The rest of the states lies in shells that aren't named, such as most elements' outer s, or in no orbital, as between the atoms. Most metals' empty p shells aren't projected on, so their neighbours' counts and shares take in part of that weight.", "These states are calculated without spin–orbit coupling, which would split Bi 6p."], "structure": {"cell": {"a": 7.821, "c": 3.814}, "sites": [["Zr", "3f", 0.3964, 0, 0], ["Zr", "3g", 0.7632, 0, 0.5], ["Cu", "1a", 0, 0, 0], ["Bi", "2d", "1/3", "2/3", 0.5]], "relaxed_in": "r²SCAN", "starting_structure": "a calculated one from the Materials Project"}, "values": {"filled_shells": {"Zr 4d": {"electrons_per_atom": 3.1, "centre_eV": -1.5, "lower_mark_eV": -4.1, "upper_mark_eV": -0.3}, "Cu 3d": {"electrons_per_atom": 9.5, "centre_eV": -3.65, "lower_mark_eV": -4.0, "upper_mark_eV": -3.2}, "Bi 6s": {"electrons_per_atom": 1.6, "centre_eV": -11.71, "lower_mark_eV": -12.2, "upper_mark_eV": -9.9}, "Bi 6p": {"electrons_per_atom": 3.6, "centre_eV": -3.46, "lower_mark_eV": -4.9, "upper_mark_eV": -1.5}}, "states_at_the_fermi_level_per_eV_per_atom": 0.76, "mean_states_per_eV_per_atom_in_ranges_from_the_fermi_level": {"−1.5 to 0 eV": 1.09, "−0.3 to 0 eV": 0.84, "0 to 0.3 eV": 0.63, "0 to 1.5 eV": 0.75}, "shares_at_the_fermi_level_percent": {"Zr 4d": 86, "Cu 3d": 4, "Bi 6p": 2, "the rest": 7}, "states_at_the_fermi_level_per_eV_per_atom_of_its_element": {"Zr 4d": 0.98, "Cu 3d": 0.29, "Bi 6s": 0.01, "Bi 6p": 0.074}}, "ground_state": {"method": "r²SCAN", "program": "our DFT code", "energy_above_hull_meV_per_atom": 0, "magnetic_order": "none"}, "notes_on_the_results": {"notes": ["Within 1.5 eV of the Fermi level the density of states, per eV and atom and averaged over about 0.1 eV, is highest (1.62) at −0.55 eV. It stays above half of that from −0.93 to −0.08 eV. Within 1.5 eV of the Fermi level it is lowest (0.32) at +0.55 eV."]}, "run_times": {"this_property": ["Our DFT code, r²SCAN single point with density of states (9 atoms, 324 k-points, 1,700-point k-mesh for the density of states): 15 s on 16 vCPUs (AMD EPYC)."]}}